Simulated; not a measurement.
{"formula": "Zr3AuO", "space_group": "Cmcm", "property": "plasma frequency and Fermi velocity", "method": {"name": "r²SCAN", "program": "The DFT code and BoltzTraP2 26.3.1", "known_error": "In our tests on 28 metals, its plasma frequencies missed the measured ones by 13% in the median and were mostly too high, most of all in the magnets Fe and FeSn, at 1.7 and 2.6 times the measured."}, "notes": ["BoltzTraP2 interpolated the bands from 551 irreducible k-points. The sums over the Fermi surface are at 300 K, without spin–orbit coupling. The plasma frequency is Drude's, unscreened. All electrons are taken to have one mean free path λ, which isn't calculated. Correlations that make electrons heavier are left out."], "values": {"plasma_frequency_eV": 3.02, "rms_fermi_velocity_1e5_m_per_s": 3.09, "resistivity_times_mean_free_path_1e-16_ohm_m2": 18.2, "lowest_plasma_frequency_eV": 2.33, "highest_plasma_frequency_eV": 4.05, "resistivity_times_mean_free_path_along_best_axis_1e-16_ohm_m2": 11.3, "resistivity_times_mean_free_path_along_worst_axis_1e-16_ohm_m2": 26.4}, "structure": {"cell": {"a": 3.422, "b": 11.325, "c": 9.029}, "sites": [["Zr", "4c", 0, 0.0491, 0.25], ["Zr", "8f", 0, 0.3729, 0.0469], ["Au", "4c", 0, 0.754, 0.25], ["O", "4a", 0, 0, 0]], "relaxed_in": "r²SCAN", "starting_structure": "a calculated one, made by putting other elements into a structure from the Materials Project or the Crystallography Open Database and relaxing it with the learned potential PET-OMat"}, "ground_state": {"method": "r²SCAN", "program": "dft", "energy_above_hull_meV_per_atom": 0, "magnetic_order": "none"}, "notes_on_the_results": {"notes": ["The plasma frequency is 4.05 eV along a, 2.36 along b and 2.33 along c, with a root mean square of 3.02. On their own k-mesh, these sums have 0.64 states per eV and atom at the Fermi level.", "The resistivity times λ is 11.3 × 10⁻¹⁶ Ω m² along a, 26.0 along c and 26.4 along b, with a harmonic mean of 18.2."]}, "run_times": {"this_property": ["r²SCAN single point with band energies, 5 runs (10 atoms, 288 k-points): from 11 s (bands at 88 k-points) to 26 s (bands at 551 k-points) on 16 vCPUs (AMD EPYC), summing to 84 s.", "BoltzTraP2, band interpolation and Boltzmann transport, 3 runs (10 atoms, 7 bands): from 3 s (88 irreducible k-points) to 5 s (551 irreducible k-points) on 4 vCPUs (AMD EPYC), summing to 11 s.", "Together these used 23 vCPU-minutes."]}}